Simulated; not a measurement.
{"formula": "CaCu9Sn2", "space_group": "P4/mbm", "property": "orbital make-up of the electronic states", "method": {"name": "r²SCAN, with Löwdin's projections of the states", "program": "our DFT code", "known_error": "In our tests on 61 crystals, our DFT code and VASP agreed within 0.05 eV on a centre and 1 point on a share nine times in ten, but another choice of orbitals often changes a share by 10 to 60% of itself, and typically moves a centre by 0.1 eV, or by 0.3 for an early metal's d and 0.7 for a metal's p."}, "notes": ["Our DFT code projects the states on free atoms' orbitals, made orthogonal by Löwdin's method, and our own script averages over energy, so counts and shares are approximate.", "A shell's centre is the mean energy of the middle 80% of its filled states, over all its element's atoms, and its marks are the means around their 10% and 90% points. Its count includes its share of the bonds, so a formally empty shell has one too.", "Energies are from the Fermi level, and states are counted down to −12 eV, or −17 for Sn 5s and Sn 5p. A shell may have gaps between its marks, so its centre is a mean and needn't be a level. Weight in a distant band can pull a mark far out, and the centre too.", "Densities of states are of both spins, and are converged to about 5%, except beside narrow peaks and in dips. Those at the Fermi level are averaged over about 0.1 eV, so beside a steep edge they take in its tail.", "The rest of the states lies in shells that aren't named, such as most elements' outer s, or in no orbital, as between the atoms. Most metals' empty p shells aren't projected on, so their neighbours' counts and shares take in part of that weight.", "The empty d shell of Ca is projected on for the shares, and not for the counts.", "The d shell of Ca is wide enough to take in part of the neighbours' states, so its weight at the Fermi level can be too high.", "These states are calculated without spin–orbit coupling, which would split Sn 5p."], "structure": {"cell": {"a": 8.365, "c": 5.008}, "sites": [["Ca", "2a", 0, 0, 0], ["Cu", "2c", 0, 0.5, 0.5], ["Cu", "8j", 0.0681, 0.2047, 0.5], ["Cu", "8k", 0.1721, 0.6721, 0.246], ["Sn", "4g", 0.3716, 0.8716, 0]], "relaxed_in": "r²SCAN", "starting_structure": "a calculated one from the Alexandria database"}, "values": {"filled_shells": {"Cu 3d": {"electrons_per_atom": 9.8, "centre_eV": -3.01, "lower_mark_eV": -4.4, "upper_mark_eV": -1.9}, "Sn 5s": {"electrons_per_atom": 1.5, "centre_eV": -7.73, "lower_mark_eV": -10.3, "upper_mark_eV": -1.8}, "Sn 5p": {"electrons_per_atom": 3.4, "centre_eV": -3.51, "lower_mark_eV": -6.9, "upper_mark_eV": -0.4}}, "states_at_the_fermi_level_per_eV_per_atom": 0.32, "mean_states_per_eV_per_atom_in_ranges_from_the_fermi_level": {"−1.5 to 0 eV": 0.44, "−0.3 to 0 eV": 0.41, "0 to 0.3 eV": 0.25, "0 to 1.5 eV": 0.24}, "shares_at_the_fermi_level_percent": {"Sn 5p": 31, "Cu 3d": 24, "Ca 3d": 10, "Sn 5s": 2, "the rest": 33}, "states_at_the_fermi_level_per_eV_per_atom_of_its_element": {"Ca 3d": 0.39, "Cu 3d": 0.11, "Sn 5s": 0.039, "Sn 5p": 0.59}}, "ground_state": {"method": "r²SCAN", "program": "our DFT code", "energy_above_hull_meV_per_atom": 41, "magnetic_order": "none"}, "notes_on_the_results": {"notes": ["Within 1.5 eV of the Fermi level the density of states, per eV and atom and averaged over about 0.1 eV, is highest (0.55) at the lower end of that range. Within 1.5 eV of the Fermi level it is lowest (0.19) at +1.10 eV."]}, "run_times": {"this_property": ["Our DFT code, r²SCAN single point with density of states, 2 runs (24 atoms, 175 k-points, 832-point k-mesh for the density of states): 65 s to 2.6 min each on 16 vCPUs.", "Of these, the runs added for the analysis of the shells (methods run: r²SCAN) used 42 vCPU-minutes.", "Of these, the runs added for the analysis of the Fermi level (methods run: r²SCAN) used 17 vCPU-minutes.", "A calculation may also rest on runs that weren't added for it."]}}